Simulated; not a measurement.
{"formula": "Cu4NiSi2S7", "space_group": "P1", "property": "electric field gradients and quadrupole couplings", "method": {"name": "r²SCAN", "program": "our DFT code", "known_error": "In our tests on 74 crystals, none a known magnet or with a U, 83 quadrupole couplings lay typically 10% from the measured ones, but small ones can be far off, and in four salts with nearly degenerate d orbitals Fe's Mössbauer splittings were mostly 1.6 to 3 times too large."}, "notes": ["The gradients are for atoms at rest. Vzz is the tensor's principal value of largest size. A coupling is the size of eQVzz/h, for the isotope's tabulated quadrupole moment Q (Stone, IAEA, INDC(NDS)-0833, 2021). A site's number counts its element's sites in the structure's order.", "The gradient at Ni is less sure than the known error says. In our repeats of gradients over 0.3 × 10²¹ V/m² that passed our other checks, our DFT code's and VASP's sizes differed by over a quarter at 17 of 48 sites of Ni and 12 of 44 of Ir, against 4% of all others.", "The gradients are those of the magnetic state, whose order, uneven filling of the orbitals or slight distortion can give a site a gradient or an asymmetry that the structure's symmetry forbids. Where it makes a site's atoms differ, the largest is given. An NQR line leaves out the hyperfine field of that order, which would split it.", "The remaining notes are on the crystal's structure and ground state.", "r²SCAN can choose the wrong magnetic order, or give one to a crystal that really has none."], "caution": "Some of these results are doubtful; see the notes after them.", "values": {"sites": {"Cu1": {"Vzz_1e21_V_per_m2": -1.63, "asymmetry": 0.58, "Vzz_axis": "at 64° to its shortest bond (to S)", "isotope": "63Cu", "quadrupole_coupling_size_MHz": 8.67, "highest_NQR_line_MHz": 4.57}, "Cu2": {"Vzz_1e21_V_per_m2": 1.59, "asymmetry": 0.23, "Vzz_axis": "at 74° to its shortest bond (to S)", "isotope": "63Cu", "quadrupole_coupling_size_MHz": 8.44, "highest_NQR_line_MHz": 4.26}, "Cu3": {"Vzz_1e21_V_per_m2": -0.74, "asymmetry": 0.75, "Vzz_axis": "at 85° to its shortest bond (to S)", "isotope": "63Cu", "quadrupole_coupling_size_MHz": 3.96, "highest_NQR_line_MHz": 2.16}, "Cu4": {"Vzz_1e21_V_per_m2": -1.9, "asymmetry": 0.62, "Vzz_axis": "at 39° to its shortest bond (to S)", "isotope": "63Cu", "quadrupole_coupling_size_MHz": 10.1, "highest_NQR_line_MHz": 5.37}, "Ni": {"Vzz_1e21_V_per_m2": -6.45, "asymmetry": 0.88, "isotope": "61Ni", "quadrupole_coupling_size_MHz": 25.3, "highest_NQR_line_MHz": 14.2}, "Si1": {"Vzz_1e21_V_per_m2": 2.43, "asymmetry": 0.42}, "Si2": {"Vzz_1e21_V_per_m2": 2.5, "asymmetry": 0.47}, "S1": {"Vzz_1e21_V_per_m2": 9.14, "asymmetry": 0.06, "isotope": "33S", "quadrupole_coupling_size_MHz": 15.3, "highest_NQR_line_MHz": 7.68}, "S2": {"Vzz_1e21_V_per_m2": 9.79, "asymmetry": 0.07, "isotope": "33S", "quadrupole_coupling_size_MHz": 16.4, "highest_NQR_line_MHz": 8.22}, "S3": {"Vzz_1e21_V_per_m2": 9.54, "asymmetry": 0.48, "isotope": "33S", "quadrupole_coupling_size_MHz": 16.0, "highest_NQR_line_MHz": 8.31}, "S4": {"Vzz_1e21_V_per_m2": -10.5, "asymmetry": 0.78, "isotope": "33S", "quadrupole_coupling_size_MHz": 17.6, "highest_NQR_line_MHz": 9.66}, "S5": {"Vzz_1e21_V_per_m2": 9.6, "asymmetry": 0.11, "isotope": "33S", "quadrupole_coupling_size_MHz": 16.1, "highest_NQR_line_MHz": 8.07}, "S6": {"Vzz_1e21_V_per_m2": 9.87, "asymmetry": 0.08, "isotope": "33S", "quadrupole_coupling_size_MHz": 16.6, "highest_NQR_line_MHz": 8.29}, "S7": {"Vzz_1e21_V_per_m2": 9.27, "asymmetry": 0.46, "isotope": "33S", "quadrupole_coupling_size_MHz": 15.6, "highest_NQR_line_MHz": 8.05}}}, "structure": {"cell": {"a": 5.259, "b": 6.297, "c": 8.149, "alpha": 97.34, "beta": 91.12, "gamma": 114.22}, "sites": [["Cu", "1a", 0, 0, 0], ["Cu", "1a", 0.13, 0.2935, 0.4271], ["Cu", "1a", 0.4179, 0.8525, 0.2955], ["Cu", "1a", 0.5774, 0.1567, 0.7214], ["Ni", "1a", 0.3073, 0.6054, 0.8704], ["Si", "1a", 0.7184, 0.4239, 0.1436], ["Si", "1a", 0.8825, 0.7225, 0.5755], ["S", "1a", 0.0859, 0.7016, 0.0808], ["S", "1a", 0.2361, 0.0014, 0.507], ["S", "1a", 0.4003, 0.3008, 0.9424], ["S", "1a", 0.5589, 0.5693, 0.3618], ["S", "1a", 0.6937, 0.8561, 0.7685], ["S", "1a", 0.8019, 0.1437, 0.2093], ["S", "1a", 0.9748, 0.4462, 0.6494]], "relaxed_in": "r²SCAN", "starting_structure": "a measured one from the Crystallography Open Database"}, "ground_state": {"method": "r²SCAN", "program": "our DFT code", "energy_above_hull_meV_per_atom": 4, "magnetic_order": "antiferromagnetic"}, "notes_on_the_results": {"notes": ["By Löwdin's projections, Cu1's d orbitals hold 9.78 electrons, and dxy + dx²−y² − (dxz + dyz)/2 − dz² is −0.02, with z along the axis of Vzz; Cu2's d orbitals hold 9.80 electrons, and dxy + dx²−y² − (dxz + dyz)/2 − dz² is −0.02, with z along the axis of Vzz; Cu4's d orbitals hold 9.78 electrons, and dxy + dx²−y² − (dxz + dyz)/2 − dz² is −0.02, with z along the axis of Vzz. These counts move charge from anions to cations, so they compare only between sites with like neighbours, and to about 0.03 electron. A positive imbalance makes Vzz more positive, but uneven p orbitals, which aren't counted, often outweigh it.", "Where the asymmetry is near 1, Vzz's sign and axis say little.", "The remaining notes are on the crystal's structure and ground state.", "The crystal's relaxation began in space group C2 with 14 atoms in the primitive cell, and didn't keep that symmetry.", "Calculated moments can open a gap as narrow as this crystal's in one that is really a metal, as r²SCAN's do in TaSe₂, though a real gap may also be wider."]}, "run_times": {"this_property": ["Our DFT code, r²SCAN single point with electric field gradients (28 atoms, 200 k-points, spin-polarised): 1.9 min on 16 vCPUs (AMD EPYC).", "Our DFT code, r²SCAN single point (28 atoms, 200 k-points, spin-polarised): 3.5 min on 16 vCPUs (AMD EPYC).", "Together these used 87 vCPU-minutes."]}}